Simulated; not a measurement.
{"formula": "Cs2WBr6", "space_group": "Fm-3m", "property": "band gap and magnetic moments under pressure", "method": {"name": "r²SCAN+U+rVV10 (U = 3 eV on W), from cells of slightly less and more volume with the shape and atoms relaxed, at 0 K", "program": "dft", "known_error": "In our tests of r²SCAN on nine mostly stiff crystals without moments, the gap's dE/d ln V was on average 1.0 eV from the measured one and its dE/dP 7 meV per GPa, though a soft crystal's error per GPa can be many times that, and those tests say nothing of a magnet's slopes."}, "notes": ["The slopes leave out spin–orbit coupling, which can change them.", "The remaining notes are on the crystal's structure and ground state.", "The magnetic orders were compared without spin–orbit coupling, which is strong on W, and can change which is lowest.", "r²SCAN+U+rVV10 can choose the wrong magnetic order, or give one to a crystal that really has none."], "caution": "Some of these results are doubtful; see the notes after them.", "values": {"gap_slope_with_pressure_meV_per_GPa": -73.5, "gap_slope_with_log_volume_eV": 1.15, "least_direct_gap_slope_with_log_volume_eV": 0.68, "log_moment_slope_with_log_volume": 0.05, "hydrostatic_bulk_modulus_GPa": 15.6}, "structure": {"cell": {"a": 10.678}, "sites": [["Cs", "8c", 0.25, 0.25, 0.25], ["W", "4a", 0, 0, 0], ["Br", "24e", 0.2397, 0, 0]], "relaxed_in": "r²SCAN+U+rVV10 (U = 3 eV on W)", "starting_structure": "a measured one from the Crystallography Open Database"}, "ground_state": {"method": "r²SCAN+U+rVV10", "program": "dft", "energy_above_hull_meV_per_atom": 0, "band_gap_eV": 1.53, "band_gap_with_spin_orbit_eV": 1.51, "magnetic_order": "antiferromagnetic"}, "notes_on_the_results": {"notes": ["With 2% less and more volume (steps of 0.02 in ln V), and the shape and atoms relaxed, in the same magnetic order, the pressure changes by +0.33 and −0.29 GPa, which is a bulk modulus of 15.6 GPa.", "The r²SCAN+U+rVV10 gap changes by −24 meV when squeezed and by +22 meV when stretched, so dE/d ln V is 1.15 eV and dE/dP is −73.5 meV per GPa.", "The least direct gap changes by −14 meV when squeezed and by +13 meV when stretched, so its dE/d ln V is 0.68 eV and its dE/dP is −43.6 meV per GPa.", "The integral of the spin density's size, which is 0.26 μB per atom, changes by −0.10% when squeezed and by +0.09% when stretched, so d ln m/d ln V is 0.05.", "A slope of under 1 eV in the volume is within the method's error, so even its sign is unsure.", "The remaining notes are on the crystal's structure and ground state.", "The spins lie 7.6 Å or more apart and hardly couple, so they would be paramagnetic at all but the lowest temperatures.", "The gap in r²SCAN+U+rVV10 may be too narrow, but a U on Mo or W can also open a gap in a crystal that is really a metal."]}, "run_times": {"this_property": ["r²SCAN+U+rVV10 relaxation in a fixed cell, 9 runs (18 atoms, 64 k-points, spin-polarised): from 28 s (1 step) to 35 s (3 steps) on 16 vCPUs (AMD EPYC), summing to 4.9 min.", "r²SCAN+U+rVV10 single point with band energies, 3 runs (18 atoms, 64 k-points, bands at 14 k-points, spin-polarised): 18 to 22 s each on 16 vCPUs (AMD EPYC), summing to 59 s.", "Together these used 94 vCPU-minutes."]}}